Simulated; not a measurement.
{"material": "amorphous Y₀.₆B₀.₄O₁.₅ on 4H-SiC", "family": "amorphous insulators on GaN and silicon carbide", "design": {"channel": "4H-SiC", "host": "Y", "guest": "B", "share": 0.4, "nitrogen": 0}, "what": "one periodic stack of amorphous Y₀.₆B₀.₄O₁.₅ and 4H-SiC(0001), with two interfaces", "formula": "Y24B16C120H24O72Si120", "method": "Quenched from the melt with the learned potential PET-MAD, and partly relaxed in r²SCAN with the channel's inner planes held. The barriers use this stack's line-up, HSE06 edges for the channel, and dielectric-dependent PBE0 edges for the vibrating glass. The channel is two mirrored halves, whose backs are capped with hydrogen and face each other across a gap.", "check_against_measurements": {"summary": "Barriers for holes were compared with 18 photoemission values from three groups, mostly of simple oxides on GaN. A change of insulator within one group's values was 0.63 eV off, against 1.03 eV for predicting no change, but among the metal oxides alone it was hardly better than predicting no change. Barriers for electrons failed the same check (1.6 eV off, no better than no change), and oxynitrides, the interface's own dipole and the other properties are unchecked.", "properties": {"barrier for holes": {"bar": "missed, with an error in a change of 0.63 eV, where 0.5 was allowed and predicting no change gives 1.03", "least_change_taken_as_resolved": "0.65 eV"}}, "failed": {"barrier for electrons": "an error in a change of 1.63 eV, against a bar of 0.50 and 1.60 for predicting no change"}}, "known_limit": "Against 12 measured cases on GaN and SiC, ten of this method's conduction edges were within about 0.8 eV, as often high as low. MgO's was about 3 eV too low, and that of an oxide of Al and Ti 1.5 eV too high. So a change in the barrier for electrons between insulators was no better than predicting none.", "caveats": ["By our own rule, a cell is partly crystallised if its cations' strongest Bragg peak is over half a perfect crystal's. Glassy ones have 0.15 to 0.4 of it, and some lie between.", "The hybrid's gaps of these glasses can miss those of real films by about 2 eV either way. Silica's is 9.9 eV against a measured 8.9 (Afanas'ev and Stesmans, 2000), and MgO's barriers on GaN are 2.3 eV for holes and 0.1 for electrons, against a measured 1.2 and 2.8 (Supardan and colleagues, 2019)."], "quench_ps": 13.8, "partly_crystallised": false, "strongest_bragg_peak_of_the_cations": 0.246, "barriers_ev": {"electrons": 0.872, "holes": 2.81}, "r2scan_gap_at_one_k_point_ev": 2.213, "largest_force_left_ev_angstrom": 0.265, "structure_from_learned_potential": {"lattice_angstrom": [[9.228, 5.328, 0.0], [-9.228, 5.328, 0.0], [0.0, 0.0, 44.295]], "sites_fractional": [["Si", 0.0034, 0.5051, 0.6162], ["Si", 0.1647, 0.8299, 0.6181], ["Si", 0.9973, 0.001, 0.6206], ["Si", 0.1706, 0.3358, 0.6192], ["Si", 0.337, 0.6693, 0.6141], ["Si", 0.334, 0.1687, 0.6209], ["Si", 0.4992, 0.5005, 0.6196], ["Si", 0.6608, 0.8336, 0.6172], ["Si", 0.4985, 0.9953, 0.6183], ["Si", 0.67, 0.3313, 0.6184], ["Si", 0.8324, 0.6696, 0.6192], ["Si", 0.8338, 0.1669, 0.6211], ["C", 0.1685, 0.6683, 0.6024], ["C", 0.3322, 0.0003, 0.6061], ["C", 0.1661, 0.166, 0.6056], ["C", 0.3343, 0.4999, 0.6036], ["C", 0.5003, 0.835, 0.6013], ["C", 0.5013, 0.3333, 0.6054], ["C", 0.6654, 0.6676, 0.6049], ["C", 0.8321, 0.0002, 0.6054], ["C", 0.6668, 0.1634, 0.605], ["C", 0.8341, 0.5025, 0.6044], ["C", 0.0001, 0.8355, 0.6053], ["C", 0.0004, 0.3341, 0.6056], ["Si", 0.1668, 0.6671, 0.5606], ["Si", 0.3331, 0.0005, 0.5625], ["Si", 0.1665, 0.1663, 0.5626], ["Si", 0.3335, 0.4993, 0.5614], ["Si", 0.5006, 0.8341, 0.5603], ["Si", 0.4998, 0.3331, 0.5625], ["Si", 0.6663, 0.6666, 0.5621], ["Si", 0.8333, 0.0004, 0.5624], ["Si", 0.6668, 0.1657, 0.5622], ["Si", 0.833, 0.5006, 0.5618], ["Si", 0.9999, 0.8342, 0.5623], ["Si", 0.9998, 0.3328, 0.5623], ["C", 0.1667, 0.5, 0.5477], ["C", 0.3333, 0.8333, 0.5477], ["C", 0.1667, 1.0, 0.5477], ["C", 0.3333, 0.3333, 0.5477], ["C", 0.5, 0.6667, 0.5477], ["C", 0.5, 0.1667, 0.5477], ["C", 0.6667, 0.5, 0.5477], ["C", 0.8333, 0.8333, 0.5477], ["C", 0.6667, 1.0, 0.5477], ["C", 0.8333, 0.3333, 0.5477], ["C", 0.0, 0.6667, 0.5477], ["C", 0.0, 0.1667, 0.5477], ["Si", 0.1667, 0.5, 0.505], ["Si", 0.3333, 0.8333, 0.505], ["Si", 0.1667, 1.0, 0.505], ["Si", 0.3333, 0.3333, 0.505], ["Si", 0.5, 0.6667, 0.505], ["Si", 0.5, 0.1667, 0.505], ["Si", 0.6667, 0.5, 0.505], ["Si", 0.8333, 0.8333, 0.505], ["Si", 0.6667, 1.0, 0.505], ["Si", 0.8333, 0.3333, 0.505], ["Si", 0.0, 0.6667, 0.505], ["Si", 0.0, 0.1667, 0.505], ["C", 0.1667, 0.6667, 0.4907], ["C", 0.3333, 0.0, 0.4907], ["C", 0.1667, 0.1667, 0.4907], ["C", 0.3333, 0.5, 0.4907], ["C", 0.5, 0.8333, 0.4907], ["C", 0.5, 0.3333, 0.4907], ["C", 0.6667, 0.6667, 0.4907], ["C", 0.8333, 0.0, 0.4907], ["C", 0.6667, 0.1667, 0.4907], ["C", 0.8333, 0.5, 0.4907], ["C", 0.0, 0.8333, 0.4907], ["C", 0.0, 0.3333, 0.4907], ["Si", 0.1667, 0.6667, 0.4481], ["Si", 0.3333, 0.0, 0.4481], ["Si", 0.1667, 0.1667, 0.4481], ["Si", 0.3333, 0.5, 0.4481], ["Si", 0.5, 0.8333, 0.4481], ["Si", 0.5, 0.3333, 0.4481], ["Si", 0.6667, 0.6667, 0.4481], ["Si", 0.8333, 0.0, 0.4481], ["Si", 0.6667, 0.1667, 0.4481], ["Si", 0.8333, 0.5, 0.4481], ["Si", 0.0, 0.8333, 0.4481], ["Si", 0.0, 0.3333, 0.4481], ["C", 1.0, 0.5, 0.4341], ["C", 0.1667, 0.8333, 0.4341], ["C", 0.0, 0.0, 0.4341], ["C", 0.1667, 0.3333, 0.4341], ["C", 0.3333, 0.6667, 0.4341], ["C", 0.3333, 0.1667, 0.4341], ["C", 0.5, 0.5, 0.4341], ["C", 0.6667, 0.8333, 0.4341], ["C", 0.5, 1.0, 0.4341], ["C", 0.6667, 0.3333, 0.4341], ["C", 0.8333, 0.6667, 0.4341], ["C", 0.8333, 0.1667, 0.4341], ["Si", 1.0, 0.5, 0.3913], ["Si", 0.1667, 0.8333, 0.3913], ["Si", 0.0, 0.0, 0.3913], ["Si", 0.1667, 0.3333, 0.3913], ["Si", 0.3333, 0.6667, 0.3913], ["Si", 0.3333, 0.1667, 0.3913], ["Si", 0.5, 0.5, 0.3913], ["Si", 0.6667, 0.8333, 0.3913], ["Si", 0.5, 1.0, 0.3913], ["Si", 0.6667, 0.3333, 0.3913], ["Si", 0.8333, 0.6667, 0.3913], ["Si", 0.8333, 0.1667, 0.3913], ["C", 0.1667, 0.6667, 0.3771], ["C", 0.3333, 0.0, 0.3771], ["C", 0.1667, 0.1667, 0.3771], ["C", 0.3333, 0.5, 0.3771], ["C", 0.5, 0.8333, 0.3771], ["C", 0.5, 0.3333, 0.3771], ["C", 0.6667, 0.6667, 0.3771], ["C", 0.8333, 0.0, 0.3771], ["C", 0.6667, 0.1667, 0.3771], ["C", 0.8333, 0.5, 0.3771], ["C", 0.0, 0.8333, 0.3771], ["C", 0.0, 0.3333, 0.3771], ["H", 0.1667, 0.6667, 0.3529], ["H", 0.3333, 0.0, 0.3529], ["H", 0.1667, 0.1667, 0.3529], ["H", 0.3333, 0.5, 0.3529], ["H", 0.5, 0.8333, 0.3529], ["H", 0.5, 0.3333, 0.3529], ["H", 0.6667, 0.6667, 0.3529], ["H", 0.8333, 0.0, 0.3529], ["H", 0.6667, 0.1667, 0.3529], ["H", 0.8333, 0.5, 0.3529], ["H", 0.0, 0.8333, 0.3529], ["H", 0.0, 0.3333, 0.3529], ["Si", 0.0007, 0.5034, 0.0006], ["Si", 0.167, 0.832, 0.9997], ["Si", 0.9974, 0.0071, 0.9998], ["Si", 0.1754, 0.3413, 0.9994], ["Si", 0.338, 0.6706, 0.0002], ["Si", 0.3279, 0.1652, 0.9967], ["Si", 0.503, 0.5026, 0.9981], ["Si", 0.6645, 0.8406, 0.9997], ["Si", 0.4933, 0.0011, 0.0001], ["Si", 0.6628, 0.3326, 0.9984], ["Si", 0.832, 0.672, 0.9984], ["Si", 0.8268, 0.1679, 0.0005], ["C", 0.1679, 0.6676, 0.0146], ["C", 0.3284, 0.0017, 0.0138], ["C", 0.1667, 0.1703, 0.0135], ["C", 0.3383, 0.5041, 0.0141], ["C", 0.4997, 0.8379, 0.0148], ["C", 0.4962, 0.3324, 0.0124], ["C", 0.6663, 0.6716, 0.013], ["C", 0.8313, 0.0036, 0.0144], ["C", 0.6627, 0.1683, 0.0143], ["C", 0.8313, 0.5029, 0.0131], ["C", 0.9999, 0.8376, 0.0126], ["C", 0.001, 0.3345, 0.0129], ["Si", 0.1671, 0.6671, 0.0569], ["Si", 0.3324, 0.0007, 0.0564], ["Si", 0.1672, 0.1674, 0.0563], ["Si", 0.3345, 0.5005, 0.0567], ["Si", 0.5, 0.8341, 0.0569], ["Si", 0.4989, 0.3327, 0.0558], ["Si", 0.6664, 0.6673, 0.0562], ["Si", 0.8329, 0.0005, 0.0569], ["Si", 0.6658, 0.167, 0.0567], ["Si", 0.8326, 0.5006, 0.0562], ["Si", 1.0, 0.834, 0.0562], ["Si", 0.0004, 0.3333, 0.0564], ["C", 0.1667, 0.5, 0.0709], ["C", 0.3333, 0.8333, 0.0709], ["C", 0.1667, 1.0, 0.0709], ["C", 0.3333, 0.3333, 0.0709], ["C", 0.5, 0.6667, 0.0709], ["C", 0.5, 0.1667, 0.0709], ["C", 0.6667, 0.5, 0.0709], ["C", 0.8333, 0.8333, 0.0709], ["C", 0.6667, 1.0, 0.0709], ["C", 0.8333, 0.3333, 0.0709], ["C", 0.0, 0.6667, 0.0709], ["C", 0.0, 0.1667, 0.0709], ["Si", 0.1667, 0.5, 0.1137], ["Si", 0.3333, 0.8333, 0.1137], ["Si", 0.1667, 1.0, 0.1137], ["Si", 0.3333, 0.3333, 0.1137], ["Si", 0.5, 0.6667, 0.1137], ["Si", 0.5, 0.1667, 0.1137], ["Si", 0.6667, 0.5, 0.1137], ["Si", 0.8333, 0.8333, 0.1137], ["Si", 0.6667, 1.0, 0.1137], ["Si", 0.8333, 0.3333, 0.1137], ["Si", 0.0, 0.6667, 0.1137], ["Si", 0.0, 0.1667, 0.1137], ["C", 0.1667, 0.6667, 0.1279], ["C", 0.3333, 0.0, 0.1279], ["C", 0.1667, 0.1667, 0.1279], ["C", 0.3333, 0.5, 0.1279], ["C", 0.5, 0.8333, 0.1279], ["C", 0.5, 0.3333, 0.1279], ["C", 0.6667, 0.6667, 0.1279], ["C", 0.8333, 0.0, 0.1279], ["C", 0.6667, 0.1667, 0.1279], ["C", 0.8333, 0.5, 0.1279], ["C", 0.0, 0.8333, 0.1279], ["C", 0.0, 0.3333, 0.1279], ["Si", 0.1667, 0.6667, 0.1705], ["Si", 0.3333, 0.0, 0.1705], ["Si", 0.1667, 0.1667, 0.1705], ["Si", 0.3333, 0.5, 0.1705], ["Si", 0.5, 0.8333, 0.1705], ["Si", 0.5, 0.3333, 0.1705], ["Si", 0.6667, 0.6667, 0.1705], ["Si", 0.8333, 0.0, 0.1705], ["Si", 0.6667, 0.1667, 0.1705], ["Si", 0.8333, 0.5, 0.1705], ["Si", 0.0, 0.8333, 0.1705], ["Si", 0.0, 0.3333, 0.1705], ["C", 1.0, 0.5, 0.1846], ["C", 0.1667, 0.8333, 0.1846], ["C", 0.0, 0.0, 0.1846], ["C", 0.1667, 0.3333, 0.1846], ["C", 0.3333, 0.6667, 0.1846], ["C", 0.3333, 0.1667, 0.1846], ["C", 0.5, 0.5, 0.1846], ["C", 0.6667, 0.8333, 0.1846], ["C", 0.5, 1.0, 0.1846], ["C", 0.6667, 0.3333, 0.1846], ["C", 0.8333, 0.6667, 0.1846], ["C", 0.8333, 0.1667, 0.1846], ["Si", 1.0, 0.5, 0.2274], ["Si", 0.1667, 0.8333, 0.2274], ["Si", 0.0, 0.0, 0.2274], ["Si", 0.1667, 0.3333, 0.2274], ["Si", 0.3333, 0.6667, 0.2274], ["Si", 0.3333, 0.1667, 0.2274], ["Si", 0.5, 0.5, 0.2274], ["Si", 0.6667, 0.8333, 0.2274], ["Si", 0.5, 1.0, 0.2274], ["Si", 0.6667, 0.3333, 0.2274], ["Si", 0.8333, 0.6667, 0.2274], ["Si", 0.8333, 0.1667, 0.2274], ["C", 0.1667, 0.6667, 0.2416], ["C", 0.3333, 0.0, 0.2416], ["C", 0.1667, 0.1667, 0.2416], ["C", 0.3333, 0.5, 0.2416], ["C", 0.5, 0.8333, 0.2416], ["C", 0.5, 0.3333, 0.2416], ["C", 0.6667, 0.6667, 0.2416], ["C", 0.8333, 0.0, 0.2416], ["C", 0.6667, 0.1667, 0.2416], ["C", 0.8333, 0.5, 0.2416], ["C", 0.0, 0.8333, 0.2416], ["C", 0.0, 0.3333, 0.2416], ["H", 0.1667, 0.6667, 0.2658], ["H", 0.3333, 0.0, 0.2658], ["H", 0.1667, 0.1667, 0.2658], ["H", 0.3333, 0.5, 0.2658], ["H", 0.5, 0.8333, 0.2658], ["H", 0.5, 0.3333, 0.2658], ["H", 0.6667, 0.6667, 0.2658], ["H", 0.8333, 0.0, 0.2658], ["H", 0.6667, 0.1667, 0.2658], ["H", 0.8333, 0.5, 0.2658], ["H", 0.0, 0.8333, 0.2658], ["H", 0.0, 0.3333, 0.2658], ["Y", 0.1932, 0.6553, 0.9337], ["Y", 0.2928, 0.4817, 0.7895], ["O", 0.3366, 0.1771, 0.6582], ["O", 0.1517, 0.7968, 0.6549], ["Y", 0.6128, 0.3183, 0.7918], ["O", 0.4949, 0.4998, 0.6562], ["O", 0.8387, 0.1631, 0.8971], ["O", 0.1507, 0.9758, 0.73], ["Y", 0.1737, 0.8105, 0.8657], ["Y", 0.1528, 0.1614, 0.6892], ["Y", 0.1358, 0.6627, 0.7481], ["O", 0.9816, 0.4316, 0.8361], ["Y", 0.788, 0.9684, 0.6914], ["B", 0.6366, 0.7807, 0.8073], ["B", 0.4829, 0.8264, 0.6639], ["O", 0.6364, 0.8666, 0.8981], ["O", 0.104, 0.3349, 0.7084], ["O", 0.1704, 0.9037, 0.8216], ["Y", 0.3047, 0.5342, 0.6904], ["O", 0.5177, 0.6783, 0.7919], ["O", 0.7859, 0.1521, 0.7196], ["O", 0.6644, 0.8572, 0.9624], ["O", 0.2182, 0.6327, 0.8459], ["O", 0.2093, 0.0146, 0.8859], ["B", 0.1095, 0.6682, 0.6693], ["O", 0.6398, 0.8182, 0.837], ["O", 0.0192, 0.7195, 0.9067], ["O", 0.331, 0.8026, 0.8967], ["O", 0.7111, 0.5028, 0.7583], ["O", 0.481, 0.9986, 0.9637], ["O", 0.1296, 0.1659, 0.9049], ["O", 0.7673, 0.8449, 0.7904], ["Y", 0.2249, 0.1252, 0.8128], ["O", 0.1881, 0.345, 0.6557], ["O", 0.0051, 0.5081, 0.9635], ["O", 0.3562, 0.2552, 0.7202], ["O", 0.4879, 0.9568, 0.6546], ["O", 0.3882, 0.8613, 0.74], ["O", 0.3155, 0.3582, 0.8295], ["B", 0.6871, 0.1774, 0.7347], ["O", 0.9522, 0.7046, 0.7636], ["Y", 0.3798, 0.064, 0.7413], ["B", 0.0551, 0.0017, 0.7454], ["B", 0.4278, 0.3679, 0.8484], ["O", 0.2489, 0.5354, 0.7413], ["O", 0.7794, 0.3501, 0.8929], ["O", 0.1406, 0.5734, 0.7954], ["Y", 0.4396, 0.7088, 0.8729], ["O", 0.5136, 0.5048, 0.9608], ["O", 0.8284, 0.56, 0.8053], ["Y", 0.107, 0.9467, 0.9339], ["Y", 0.8293, 0.4955, 0.9354], ["O", 0.1668, 0.8202, 0.9625], ["O", 0.624, 0.8701, 0.7354], ["B", 0.8818, 0.3121, 0.8981], ["O", 0.0525, 0.0173, 0.7768], ["O", 0.9622, 0.03, 0.7283], ["O", 0.9848, 0.4338, 0.7378], ["B", 0.8341, 0.5822, 0.7746], ["Y", 0.5472, 0.3617, 0.6851], ["B", 0.099, 0.3922, 0.7386], ["Y", 0.63, 0.0118, 0.9333], ["O", 0.6821, 0.1708, 0.7653], ["O", 0.8875, 0.1796, 0.8189], ["O", 0.7851, 0.5273, 0.6967], ["O", 0.7554, 0.5976, 0.8982], ["O", 0.7718, 0.7464, 0.7029], ["O", 0.8355, 0.6864, 0.6556], ["Y", 0.0051, 0.218, 0.9373], ["O", 0.3084, 0.1565, 0.9593], ["O", 0.9222, 0.7232, 0.8576], ["O", 0.9871, 0.0068, 0.6578], ["O", 0.4626, 0.7913, 0.6956], ["O", 0.3979, 0.1396, 0.7852], ["O", 0.0621, 0.0714, 0.8536], ["Y", 0.8823, 0.3663, 0.6917], ["O", 0.4339, 0.5681, 0.9062], ["O", 0.3585, 0.691, 0.6509], ["O", 0.8398, 0.1693, 0.6581], ["B", 0.1369, 0.088, 0.8804], ["O", 0.6848, 0.3265, 0.6547], ["Y", 0.8725, 0.113, 0.77], ["O", 0.0227, 0.5324, 0.6536], ["B", 0.4924, 0.8454, 0.7254], ["O", 0.1953, 0.3525, 0.9619], ["O", 0.9929, 0.0222, 0.9625], ["O", 0.6648, 0.3312, 0.9616], ["B", 0.8963, 0.7296, 0.8914], ["O", 0.5979, 0.2119, 0.7182], ["B", 0.7998, 0.6542, 0.686], ["Y", 0.9497, 0.8061, 0.8097], ["O", 0.5562, 0.4067, 0.8326], ["O", 0.8932, 0.859, 0.9002], ["B", 0.4116, 0.3849, 0.7362], ["O", 0.0882, 0.3024, 0.7643], ["O", 0.8274, 0.6765, 0.9609], ["O", 0.4191, 0.3988, 0.766], ["O", 0.1429, 0.6492, 0.6972], ["B", 0.1132, 0.5476, 0.8256], ["Y", 0.364, 0.3496, 0.926], ["Y", 0.651, 0.6773, 0.7478], ["O", 0.0142, 0.4084, 0.9095], ["B", 0.8676, 0.2918, 0.8267], ["O", 0.4126, 0.3284, 0.8773], ["Y", 0.7635, 0.4767, 0.8558], ["Y", 0.6536, 0.6993, 0.9298], ["O", 0.4781, 0.5057, 0.7172], ["Y", 0.8238, 0.9847, 0.8677], ["O", 0.8136, 0.1615, 0.963], ["O", 0.7348, 0.2814, 0.8275], ["O", 0.6271, 0.8357, 0.6541], ["O", 0.3476, 0.6734, 0.9639]]}, "structure_after_r2scan": {"lattice_angstrom": [[9.228, 5.328, 0.0], [-9.228, 5.328, 0.0], [0.0, 0.0, 44.295]], "sites_fractional": [["Si", 0.003, 0.5031, 0.6172], ["Si", 0.1641, 0.8276, 0.6186], ["Si", 0.9962, 0.9979, 0.6202], ["Si", 0.1708, 0.3362, 0.6195], ["Si", 0.3379, 0.6675, 0.6153], ["Si", 0.3335, 0.1663, 0.6209], ["Si", 0.5, 0.4985, 0.6205], ["Si", 0.6621, 0.8317, 0.6164], ["Si", 0.4988, 0.9929, 0.6192], ["Si", 0.6684, 0.3283, 0.6188], ["Si", 0.8321, 0.6662, 0.6194], ["Si", 0.8336, 0.1643, 0.6207], ["C", 0.1689, 0.6661, 0.6033], ["C", 0.3323, 0.9979, 0.6066], ["C", 0.1657, 0.1652, 0.606], ["C", 0.3354, 0.4992, 0.6042], ["C", 0.4998, 0.833, 0.6017], ["C", 0.501, 0.3317, 0.6057], ["C", 0.6659, 0.6652, 0.6052], ["C", 0.8325, 0.9986, 0.605], ["C", 0.666, 0.1614, 0.6052], ["C", 0.8337, 0.4998, 0.605], ["C", 0.9996, 0.8326, 0.6056], ["C", 0.0005, 0.3333, 0.6059], ["Si", 0.167, 0.6666, 0.5611], ["Si", 0.3332, 0.9999, 0.5626], ["Si", 0.1665, 0.1662, 0.5627], ["Si", 0.3339, 0.4994, 0.5617], ["Si", 0.5001, 0.8337, 0.5605], ["Si", 0.4999, 0.3329, 0.5626], ["Si", 0.6663, 0.6659, 0.5621], ["Si", 0.8333, 0.0001, 0.5621], ["Si", 0.6663, 0.1651, 0.5623], ["Si", 0.8331, 0.5, 0.562], ["Si", 0.9999, 0.8336, 0.5623], ["Si", 0.9998, 0.333, 0.5624], ["C", 0.1667, 0.5, 0.5477], ["C", 0.3333, 0.8333, 0.5477], ["C", 0.1667, 1.0, 0.5477], ["C", 0.3333, 0.3333, 0.5477], ["C", 0.5, 0.6667, 0.5477], ["C", 0.5, 0.1667, 0.5477], ["C", 0.6667, 0.5, 0.5477], ["C", 0.8333, 0.8333, 0.5477], ["C", 0.6667, 1.0, 0.5477], ["C", 0.8333, 0.3333, 0.5477], ["C", 0.0, 0.6667, 0.5477], ["C", 0.0, 0.1667, 0.5477], ["Si", 0.1667, 0.5, 0.505], ["Si", 0.3333, 0.8333, 0.505], ["Si", 0.1667, 1.0, 0.505], ["Si", 0.3333, 0.3333, 0.505], ["Si", 0.5, 0.6667, 0.505], ["Si", 0.5, 0.1667, 0.505], ["Si", 0.6667, 0.5, 0.505], ["Si", 0.8333, 0.8333, 0.505], ["Si", 0.6667, 1.0, 0.505], ["Si", 0.8333, 0.3333, 0.505], ["Si", 0.0, 0.6667, 0.505], ["Si", 0.0, 0.1667, 0.505], ["C", 0.1667, 0.6667, 0.4907], ["C", 0.3333, 0.0, 0.4907], ["C", 0.1667, 0.1667, 0.4907], ["C", 0.3333, 0.5, 0.4907], ["C", 0.5, 0.8333, 0.4907], ["C", 0.5, 0.3333, 0.4907], ["C", 0.6667, 0.6667, 0.4907], ["C", 0.8333, 0.0, 0.4907], ["C", 0.6667, 0.1667, 0.4907], ["C", 0.8333, 0.5, 0.4907], ["C", 0.0, 0.8333, 0.4907], ["C", 0.0, 0.3333, 0.4907], ["Si", 0.1667, 0.6667, 0.4481], ["Si", 0.3333, 0.0, 0.4481], ["Si", 0.1667, 0.1667, 0.4481], ["Si", 0.3333, 0.5, 0.4481], ["Si", 0.5, 0.8333, 0.4481], ["Si", 0.5, 0.3333, 0.4481], ["Si", 0.6667, 0.6667, 0.4481], ["Si", 0.8333, 0.0, 0.4481], ["Si", 0.6667, 0.1667, 0.4481], ["Si", 0.8333, 0.5, 0.4481], ["Si", 0.0, 0.8333, 0.4481], ["Si", 0.0, 0.3333, 0.4481], ["C", 1.0, 0.5, 0.4341], ["C", 0.1667, 0.8333, 0.4341], ["C", 0.0, 0.0, 0.4341], ["C", 0.1667, 0.3333, 0.4341], ["C", 0.3333, 0.6667, 0.4341], ["C", 0.3333, 0.1667, 0.4341], ["C", 0.5, 0.5, 0.4341], ["C", 0.6667, 0.8333, 0.4341], ["C", 0.5, 1.0, 0.4341], ["C", 0.6667, 0.3333, 0.4341], ["C", 0.8333, 0.6667, 0.4341], ["C", 0.8333, 0.1667, 0.4341], ["Si", 1.0, 0.5, 0.3913], ["Si", 0.1667, 0.8333, 0.3913], ["Si", 0.0, 0.0, 0.3913], ["Si", 0.1667, 0.3333, 0.3913], ["Si", 0.3333, 0.6667, 0.3913], ["Si", 0.3333, 0.1667, 0.3913], ["Si", 0.5, 0.5, 0.3913], ["Si", 0.6667, 0.8333, 0.3913], ["Si", 0.5, 1.0, 0.3913], ["Si", 0.6667, 0.3333, 0.3913], ["Si", 0.8333, 0.6667, 0.3913], ["Si", 0.8333, 0.1667, 0.3913], ["C", 0.1667, 0.6667, 0.3771], ["C", 0.3333, 0.0, 0.3771], ["C", 0.1667, 0.1667, 0.3771], ["C", 0.3333, 0.5, 0.3771], ["C", 0.5, 0.8333, 0.3771], ["C", 0.5, 0.3333, 0.3771], ["C", 0.6667, 0.6667, 0.3771], ["C", 0.8333, 0.0, 0.3771], ["C", 0.6667, 0.1667, 0.3771], ["C", 0.8333, 0.5, 0.3771], ["C", 0.0, 0.8333, 0.3771], ["C", 0.0, 0.3333, 0.3771], ["H", 0.1667, 0.6667, 0.3529], ["H", 0.3333, 0.0, 0.3529], ["H", 0.1667, 0.1667, 0.3529], ["H", 0.3333, 0.5, 0.3529], ["H", 0.5, 0.8333, 0.3529], ["H", 0.5, 0.3333, 0.3529], ["H", 0.6667, 0.6667, 0.3529], ["H", 0.8333, 0.0, 0.3529], ["H", 0.6667, 0.1667, 0.3529], ["H", 0.8333, 0.5, 0.3529], ["H", 0.0, 0.8333, 0.3529], ["H", 0.0, 0.3333, 0.3529], ["Si", 0.0026, 0.5026, 0.0008], ["Si", 0.1684, 0.8305, 0.9997], ["Si", 0.9983, 0.0048, 0.9998], ["Si", 0.1728, 0.3385, 0.9996], ["Si", 0.3385, 0.6701, 0.0014], ["Si", 0.3291, 0.1646, 0.9974], ["Si", 0.5025, 0.5008, 0.9992], ["Si", 0.665, 0.8382, 0.0002], ["Si", 0.4953, 0.0008, 0.0003], ["Si", 0.6645, 0.3326, 0.9988], ["Si", 0.8327, 0.6696, 0.9987], ["Si", 0.8267, 0.1656, 0.0002], ["C", 0.1686, 0.6669, 0.015], ["C", 0.3298, 0.0006, 0.0138], ["C", 0.1667, 0.1691, 0.0136], ["C", 0.3368, 0.5017, 0.0143], ["C", 0.5012, 0.8375, 0.0152], ["C", 0.4975, 0.3317, 0.0128], ["C", 0.6668, 0.6698, 0.0133], ["C", 0.8323, 0.0021, 0.0143], ["C", 0.6639, 0.1677, 0.0143], ["C", 0.8332, 0.502, 0.0133], ["C", 0.0008, 0.836, 0.0126], ["C", 0.0001, 0.3327, 0.0129], ["Si", 0.167, 0.667, 0.0571], ["Si", 0.3325, 0.0004, 0.0564], ["Si", 0.1671, 0.1671, 0.0564], ["Si", 0.334, 0.4998, 0.0568], ["Si", 0.5004, 0.8342, 0.0571], ["Si", 0.499, 0.3323, 0.056], ["Si", 0.6665, 0.667, 0.0564], ["Si", 0.833, 0.0003, 0.0568], ["Si", 0.666, 0.1668, 0.0567], ["Si", 0.833, 0.5004, 0.0563], ["Si", 0.0002, 0.8338, 0.0561], ["Si", 1.0, 0.3328, 0.0564], ["C", 0.1667, 0.5, 0.0709], ["C", 0.3333, 0.8333, 0.0709], ["C", 0.1667, 1.0, 0.0709], ["C", 0.3333, 0.3333, 0.0709], ["C", 0.5, 0.6667, 0.0709], ["C", 0.5, 0.1667, 0.0709], ["C", 0.6667, 0.5, 0.0709], ["C", 0.8333, 0.8333, 0.0709], ["C", 0.6667, 1.0, 0.0709], ["C", 0.8333, 0.3333, 0.0709], ["C", 0.0, 0.6667, 0.0709], ["C", 0.0, 0.1667, 0.0709], ["Si", 0.1667, 0.5, 0.1137], ["Si", 0.3333, 0.8333, 0.1137], ["Si", 0.1667, 1.0, 0.1137], ["Si", 0.3333, 0.3333, 0.1137], ["Si", 0.5, 0.6667, 0.1137], ["Si", 0.5, 0.1667, 0.1137], ["Si", 0.6667, 0.5, 0.1137], ["Si", 0.8333, 0.8333, 0.1137], ["Si", 0.6667, 1.0, 0.1137], ["Si", 0.8333, 0.3333, 0.1137], ["Si", 0.0, 0.6667, 0.1137], ["Si", 0.0, 0.1667, 0.1137], ["C", 0.1667, 0.6667, 0.1279], ["C", 0.3333, 0.0, 0.1279], ["C", 0.1667, 0.1667, 0.1279], ["C", 0.3333, 0.5, 0.1279], ["C", 0.5, 0.8333, 0.1279], ["C", 0.5, 0.3333, 0.1279], ["C", 0.6667, 0.6667, 0.1279], ["C", 0.8333, 0.0, 0.1279], ["C", 0.6667, 0.1667, 0.1279], ["C", 0.8333, 0.5, 0.1279], ["C", 0.0, 0.8333, 0.1279], ["C", 0.0, 0.3333, 0.1279], ["Si", 0.1667, 0.6667, 0.1705], ["Si", 0.3333, 0.0, 0.1705], ["Si", 0.1667, 0.1667, 0.1705], ["Si", 0.3333, 0.5, 0.1705], ["Si", 0.5, 0.8333, 0.1705], ["Si", 0.5, 0.3333, 0.1705], ["Si", 0.6667, 0.6667, 0.1705], ["Si", 0.8333, 0.0, 0.1705], ["Si", 0.6667, 0.1667, 0.1705], ["Si", 0.8333, 0.5, 0.1705], ["Si", 0.0, 0.8333, 0.1705], ["Si", 0.0, 0.3333, 0.1705], ["C", 1.0, 0.5, 0.1846], ["C", 0.1667, 0.8333, 0.1846], ["C", 0.0, 0.0, 0.1846], ["C", 0.1667, 0.3333, 0.1846], ["C", 0.3333, 0.6667, 0.1846], ["C", 0.3333, 0.1667, 0.1846], ["C", 0.5, 0.5, 0.1846], ["C", 0.6667, 0.8333, 0.1846], ["C", 0.5, 1.0, 0.1846], ["C", 0.6667, 0.3333, 0.1846], ["C", 0.8333, 0.6667, 0.1846], ["C", 0.8333, 0.1667, 0.1846], ["Si", 1.0, 0.5, 0.2274], ["Si", 0.1667, 0.8333, 0.2274], ["Si", 0.0, 0.0, 0.2274], ["Si", 0.1667, 0.3333, 0.2274], ["Si", 0.3333, 0.6667, 0.2274], ["Si", 0.3333, 0.1667, 0.2274], ["Si", 0.5, 0.5, 0.2274], ["Si", 0.6667, 0.8333, 0.2274], ["Si", 0.5, 1.0, 0.2274], ["Si", 0.6667, 0.3333, 0.2274], ["Si", 0.8333, 0.6667, 0.2274], ["Si", 0.8333, 0.1667, 0.2274], ["C", 0.1667, 0.6667, 0.2416], ["C", 0.3333, 0.0, 0.2416], ["C", 0.1667, 0.1667, 0.2416], ["C", 0.3333, 0.5, 0.2416], ["C", 0.5, 0.8333, 0.2416], ["C", 0.5, 0.3333, 0.2416], ["C", 0.6667, 0.6667, 0.2416], ["C", 0.8333, 0.0, 0.2416], ["C", 0.6667, 0.1667, 0.2416], ["C", 0.8333, 0.5, 0.2416], ["C", 0.0, 0.8333, 0.2416], ["C", 0.0, 0.3333, 0.2416], ["H", 0.1667, 0.6667, 0.2658], ["H", 0.3333, 0.0, 0.2658], ["H", 0.1667, 0.1667, 0.2658], ["H", 0.3333, 0.5, 0.2658], ["H", 0.5, 0.8333, 0.2658], ["H", 0.5, 0.3333, 0.2658], ["H", 0.6667, 0.6667, 0.2658], ["H", 0.8333, 0.0, 0.2658], ["H", 0.6667, 0.1667, 0.2658], ["H", 0.8333, 0.5, 0.2658], ["H", 0.0, 0.8333, 0.2658], ["H", 0.0, 0.3333, 0.2658], ["Y", 0.2026, 0.6456, 0.9335], ["Y", 0.2636, 0.4606, 0.7894], ["O", 0.3341, 0.1735, 0.6582], ["O", 0.1508, 0.7941, 0.6556], ["Y", 0.6217, 0.2655, 0.7936], ["O", 0.4977, 0.4951, 0.6575], ["O", 0.8255, 0.1459, 0.896], ["O", 0.1412, 0.9074, 0.7382], ["Y", 0.1751, 0.8052, 0.8661], ["Y", 0.1487, 0.165, 0.6866], ["Y", 0.1129, 0.6551, 0.7478], ["O", 0.0218, 0.3843, 0.8293], ["Y", 0.7892, 0.9493, 0.6908], ["B", 0.6233, 0.7414, 0.8073], ["B", 0.4913, 0.8234, 0.6643], ["O", 0.6314, 0.8451, 0.8975], ["O", 0.098, 0.3253, 0.7094], ["O", 0.1746, 0.901, 0.8218], ["Y", 0.2944, 0.5322, 0.6932], ["O", 0.5079, 0.6369, 0.7911], ["O", 0.7921, 0.13, 0.7188], ["O", 0.665, 0.8511, 0.9628], ["O", 0.2019, 0.6167, 0.8472], ["O", 0.2184, 0.0164, 0.8858], ["B", 0.114, 0.6665, 0.6698], ["O", 0.6223, 0.7776, 0.837], ["O", 0.0225, 0.7156, 0.9069], ["O", 0.3345, 0.7976, 0.8959], ["O", 0.6726, 0.457, 0.7644], ["O", 0.4864, 0.9988, 0.964], ["O", 0.1382, 0.1682, 0.9035], ["O", 0.7577, 0.8112, 0.7918], ["Y", 0.2517, 0.1257, 0.8082], ["O", 0.1876, 0.3493, 0.6563], ["O", 0.0124, 0.5089, 0.9638], ["O", 0.3405, 0.2198, 0.7194], ["O", 0.4912, 0.9534, 0.6559], ["O", 0.403, 0.8442, 0.7415], ["O", 0.3091, 0.3545, 0.8315], ["B", 0.6965, 0.1561, 0.7347], ["O", 0.9076, 0.6671, 0.7658], ["Y", 0.3799, 0.0344, 0.7365], ["B", 0.0592, 0.9683, 0.7465], ["B", 0.4248, 0.3574, 0.8458], ["O", 0.2261, 0.5237, 0.7431], ["O", 0.755, 0.3289, 0.8935], ["O", 0.1285, 0.585, 0.7958], ["Y", 0.4284, 0.6831, 0.8732], ["O", 0.511, 0.5014, 0.9618], ["O", 0.8004, 0.5357, 0.8104], ["Y", 0.1122, 0.9433, 0.9338], ["Y", 0.8365, 0.4897, 0.9354], ["O", 0.1694, 0.8172, 0.9625], ["O", 0.6392, 0.8561, 0.7388], ["B", 0.86, 0.2923, 0.8975], ["O", 0.0472, 0.9974, 0.7771], ["O", 0.9873, 0.0107, 0.7262], ["O", 0.9677, 0.4275, 0.7345], ["B", 0.7969, 0.5474, 0.7798], ["Y", 0.5354, 0.3499, 0.6859], ["B", 0.0762, 0.3805, 0.7385], ["Y", 0.624, 0.9969, 0.9328], ["O", 0.6911, 0.1387, 0.7651], ["O", 0.8645, 0.128, 0.8203], ["O", 0.7693, 0.5145, 0.6988], ["O", 0.7571, 0.5924, 0.9002], ["O", 0.7632, 0.7325, 0.7026], ["O", 0.8345, 0.6741, 0.6562], ["Y", 1.0, 0.2065, 0.9359], ["O", 0.3103, 0.1575, 0.96], ["O", 0.9154, 0.7094, 0.8585], ["O", 0.9834, 0.9991, 0.6576], ["O", 0.4911, 0.7922, 0.6966], ["O", 0.4063, 0.105, 0.7803], ["O", 0.0585, 0.0575, 0.8534], ["Y", 0.8576, 0.3412, 0.6898], ["O", 0.3963, 0.5585, 0.9114], ["O", 0.3636, 0.6887, 0.6526], ["O", 0.839, 0.1636, 0.6577], ["B", 0.138, 0.082, 0.8793], ["O", 0.6773, 0.3197, 0.6553], ["Y", 0.8677, 0.0729, 0.77], ["O", 0.0218, 0.5285, 0.6554], ["B", 0.51, 0.8345, 0.7274], ["O", 0.1872, 0.3466, 0.9617], ["O", 0.9959, 0.0182, 0.9624], ["O", 0.6686, 0.3342, 0.9621], ["B", 0.8981, 0.7228, 0.8918], ["O", 0.6128, 0.2007, 0.7188], ["B", 0.7908, 0.6401, 0.6858], ["Y", 0.9517, 0.7919, 0.8111], ["O", 0.4964, 0.2978, 0.8293], ["O", 0.8974, 0.854, 0.9008], ["B", 0.3727, 0.3372, 0.7388], ["O", 0.0505, 0.2899, 0.7648], ["O", 0.8265, 0.6701, 0.9613], ["O", 0.3313, 0.3176, 0.7677], ["O", 0.16, 0.6568, 0.6973], ["B", 0.1093, 0.5338, 0.8249], ["Y", 0.3601, 0.3502, 0.9285], ["Y", 0.6578, 0.6543, 0.7481], ["O", 0.9898, 0.3919, 0.9099], ["B", 0.882, 0.2627, 0.8267], ["O", 0.4827, 0.4078, 0.8736], ["Y", 0.7126, 0.45, 0.8592], ["Y", 0.6548, 0.6925, 0.931], ["O", 0.4539, 0.4714, 0.724], ["Y", 0.8167, 0.9667, 0.8659], ["O", 0.8122, 0.155, 0.9626], ["O", 0.765, 0.2808, 0.8313], ["O", 0.6321, 0.8332, 0.6533], ["O", 0.3509, 0.6752, 0.9652]]}, "definitions": "The barrier for holes is the channel's valence edge less the insulator's, and that for electrons is the insulator's conduction edge less the channel's. By our own rule, the glass's valence edge passes over one filled level for every 20 anions, which in oxides usually puts it 0.2 to 0.7 eV under the highest, and with nitrogen can put it further. Its conduction edge passes over up to as many empty levels that are spread over fewer than ten atoms.", "run_times": ["r²SCAN and HSE06 on the channel's crystal (8 atoms): 8 s on 16 vCPUs (Intel Xeon).", "melt, quench and vibrations of the glass with PET-MAD, 6 runs (110 atoms): 1,364 to 1,529 s each on 4 vCPUs (Intel Xeon).", "r²SCAN relaxation of the glass in the DFT code, 6 runs (110 atoms): 277 to 984 s each on 16 vCPUs (AMD EPYC, Intel Xeon).", "levels of the glass in the DFT code, once with HSE06 and twice with dielectric-dependent PBE0, 6 runs (110 atoms): 266 to 336 s each on 16 vCPUs (AMD EPYC).", "melt and quench of the insulator on the channel with PET-MAD, 10 runs (280 atoms): 741 to 1,425 s each on 16 vCPUs (AMD EPYC).", "r²SCAN relaxation of the stack in the DFT code, 10 runs (376 atoms): 195 to 433 s each on 16 vCPUs (AMD EPYC, Intel Xeon)."]}